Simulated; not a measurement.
{"formula": "TaTeS", "space_group": "P2_1/m", "property": "one free layer's structure and bands, and the energy to peel it off the crystal", "method": {"name": "r²SCAN+rVV10", "program": "dft", "known_error": "In our tests its exfoliation energies lay within the wide scatter of measurements for three crystals and 35% under the one measurement for a fourth, and of gapless layers only graphene has been compared, whose work function it put 0.3 eV too low."}, "notes": ["The layer's values leave out spin–orbit coupling.", "The shortest contact between the crystal's layers is Te–S.", "The layer was relaxed with about 14 Å of vacuum between its images, keeping its symmetry, and wasn't tested for distortions or unstable vibrations. Its cell is converged to about 0.3% by its stress, with any steps made between relaxations in fixed cells.", "The space group and the ground state are the bulk crystal's, as are the sizes of the errors in the later notes, though their warnings about the method hold for the layer too."], "caution": "Some of these results are doubtful; see the notes after them.", "structure": {"free_layer": {"layer_group_in_its_standard_setting": "p2_1/m11", "cell": {"a": 3.56, "b": 6.098, "gamma": 90.0}, "columns": ["element", "x", "y", "height_Å"], "atoms": [["Ta", 0.75, 0.2243, -0.008], ["Ta", 0.25, 0.7758, 0.008], ["Te", 0.75, 0.5826, -1.831], ["Te", 0.25, 0.4174, 1.831], ["S", 0.25, 0.0927, -1.47], ["S", 0.75, 0.9073, 1.47]], "relaxed_in": "r²SCAN+rVV10"}, "bulk_crystal": {"cell": {"a": 6.118, "b": 3.551, "c": 7.243, "beta": 111.14}, "sites": [["Ta", "2e", 0.2183, 0.25, 0.4975], ["Te", "2e", 0.4679, 0.25, 0.2321], ["S", "2e", 1.0012, 0.25, 0.7209]], "relaxed_in": "r²SCAN+rVV10", "starting_structure": "a calculated one from the Alexandria database"}}, "values": {"exfoliation_energy_meV_per_Å2": 19.7, "exfoliation_energy_meV_per_atom": 71, "exfoliation_energy_from_a_better_stacking_meV_per_Å2": 23.3, "layer_band_gap_eV": 0.0, "layer_states_at_fermi_level_per_eV_per_atom": 0.35, "layer_work_function_eV": 4.69, "layer_magnetic_order": "none", "layer_thickness_between_outermost_nuclei_Å": 3.66, "layer_strain_when_freed_percent": {"least": -0.3, "greatest": 0.3}, "layer_spacing_in_the_crystal_Å": 6.76, "shortest_contact_between_layers_Å": 3.77}, "ground_state": {"method": "r²SCAN+rVV10", "program": "dft", "energy_above_hull_meV_per_atom": 81, "magnetic_order": "none"}, "notes_on_the_results": {"notes": ["By an estimate from runs of rigid layers, the crystal would gain 3.6 meV/Å² by sliding its layers to another stacking.", "The remaining notes are on the crystal's structure and ground state.", "Another structure of this formula, one from Alexandria in space group P2_1/m too but with its atoms arranged differently, lies 22 meV per atom below the crystal."]}, "run_times": {"this_property": ["r²SCAN+rVV10 single point, 8 runs (6 atoms): from 11 s to 34 s (both of those: 1,440 k-points) on 16 vCPUs, summing to 2.5 min.", "r²SCAN+rVV10 single point, 2 runs (6 atoms, 144 k-points, cell with vacuum): 18 to 20 s each on 4 vCPUs.", "r²SCAN+rVV10 relaxation in a fixed cell, 4 runs (6 atoms, 144 k-points, cell with vacuum): from 10 s to 16 s (both of those: 7 steps) on 16 vCPUs (AMD EPYC), summing to 47 s.", "r²SCAN+rVV10 single point with band energies (6 atoms, 144 k-points, bands at 188 k-points, cell with vacuum): 10 s on 16 vCPUs (AMD EPYC).", "Together these used 58 vCPU-minutes."]}}